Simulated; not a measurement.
{"material": "Ru(0001) on C-ended W₂C(110) (ζ-Fe₂N structure)", "family": "metal films on ceramics with which they would react", "design": {"metal": "Ru(0001)", "substrate": "W2C(110):C"}, "interface": "Ru(0001) on C-ended W₂C(110) (ζ-Fe₂N structure)", "metal_structure": "hcp", "model": "A clean film on a clean face, at 0 K. It is strained to a common cell with at least six of its atoms to a layer, and never to a smaller one or a multiple of that, even where the two lattices match, so it usually meets the face at many different sites. The work of adhesion is the work to part them, or twice the metal's surface energy if that is less. The contact angle follows from it by the Young–Dupré equation.", "method": "r²SCAN+rVV10 with PAW at 450 eV, in the DFT code. The learned potential PET-MAD searched for the face's reconstruction and the film's placing, and DFT relaxed the lowest that it found, with the ceramic's lower half held and the film's outer layers rigid. There is no dipole correction. Each material's crystal and surface energy, and an insulator's band edges, were calculated once beforehand, and aren't among this design's timed runs.", "check_against_measurements": {"summary": "This method failed its check. On 45 pairs that would react, changes in the work of adhesion were 1.3 J/m² from those of liquid drops, mostly read at second hand, where 0.45 was allowed and predicting none gives 0.94. Under half of the large changes had the right sign. The drops' works were divided by 0.78, for temperature. A real drop lies on the products of its reaction, while this film lies on the unreacted crystal. The angle was not scored, and the height and any barrier are unchecked.", "properties": {}}, "warnings": ["This face's ending names its highest atoms, or an ionic crystal's highest cation, which needn't make up its whole outer plane."], "work_of_adhesion_J_per_m2": 4.13, "work_to_part_J_per_m2": 4.13, "work_to_part_before_sides_relax_J_per_m2": 4.79, "work_to_part_by_PET_MAD_J_per_m2": 3.37, "given_back_as_sides_relax_J_per_m2": {"film": 0.23, "ceramic": 0.43}, "contact_angle_degrees": 74, "metal_surface_energy_J_per_m2": 3.24, "ceramic_surface_energy_mean_of_both_faces_J_per_m2": 3.34, "first_layer_above_highest_ceramic_atom_angstrom": 1.7, "first_layer_to_nearest_ceramic_atom": {"Ru–W": {"least_angstrom": 2.49, "mean_angstrom": 2.72, "film_atoms": 19, "film_atoms_near_the_least": 14, "near_means_within_angstrom": 0.35}, "Ru–C": {"least_angstrom": 2.01, "mean_angstrom": 2.5, "film_atoms": 19, "film_atoms_near_the_least": 9, "near_means_within_angstrom": 0.35}}, "in_the_top_angstrom_of_a_cell_of_the_bare_face": "4 C and 2 W", "area_angstrom2": 119.7, "film_principal_strains": [0.0542, -0.0505], "angle_as_laid_between_film_shortest_in_plane_bond_and_face_shortest_repeat_degrees": 8.4, "k_mesh": [3, 2, 1], "crystals": ["W₂C is indexed in Pbcn, with a = 4.710 Å, b = 6.064 Å, c = 5.195 Å, as DFT relaxed it. It started from the Materials Project's entry mp-2034, which PET-MAD relaxed first."], "structure_relaxed_by_PET_MAD": {"cell_angstrom": [[7.679, -5.195, 0.0], [7.679, 10.39, 0.0], [0.0, 0.0, 29.539]], "elements": ["W", "W", "W", "W", "W", "W", "C", "C", "C", "C", "C", "C", "C", "C", "C", "C", "C", "C", "W", "W", "W", "W", "W", "W", "W", "W", "W", "W", "W", "W", "W", "W", "W", "W", "W", "W", "W", "W", "W", "W", "W", "W", "C", "C", "C", "C", "C", "C", "C", "C", "C", "C", "C", "C", "W", "W", "W", "W", "W", "W", "W", "W", "W", "W", "W", "W", "W", "W", "W", "W", "W", "W", "W", "W", "W", "W", "W", "W", "C", "C", "C", "C", "C", "C", "C", "C", "C", "C", "C", "C", "W", "W", "W", "W", "W", "W", "W", "W", "W", "W", "W", "W", "W", "W", "W", "W", "W", "W", "Ru", "Ru", "Ru", "Ru", "Ru", "Ru", "Ru", "Ru", "Ru", "Ru", "Ru", "Ru", "Ru", "Ru", "Ru", "Ru", "Ru", "Ru", "Ru", "Ru", "Ru", "Ru", "Ru", "Ru", "Ru", "Ru", "Ru", "Ru", "Ru", "Ru", "Ru", "Ru", "Ru", "Ru", "Ru", "Ru", "Ru", "Ru", "Ru", "Ru", "Ru", "Ru", "Ru", "Ru", "Ru", "Ru", "Ru", "Ru", "Ru", "Ru", "Ru", "Ru", "Ru", "Ru", "Ru", "Ru", "Ru", "Ru", "Ru", "Ru", "Ru", "Ru", "Ru", "Ru", "Ru", "Ru", "Ru", "Ru", "Ru", "Ru", "Ru", "Ru", "Ru", "Ru", "Ru", "Ru"], "positions_angstrom": [[2.932, 3.087, 15.549], [10.57, 3.079, 15.544], [2.914, -2.122, 15.539], [6.756, 4.7, 15.565], [14.395, 4.747, 15.498], [6.708, -0.452, 15.553], [8.653, -1.274, 15.851], [8.651, 3.863, 15.724], [8.658, 9.12, 15.891], [4.838, 3.894, 15.613], [12.498, 3.909, 15.866], [4.814, -1.288, 15.591], [3.713, 1.298, 14.826], [11.369, 1.262, 14.95], [11.357, 6.458, 14.863], [7.524, 1.299, 14.806], [7.516, 6.51, 14.829], [7.556, -3.867, 14.817], [1.786, 0.472, 14.888], [9.427, 0.473, 14.817], [9.418, 5.668, 14.705], [5.615, 2.134, 14.747], [5.592, 7.332, 14.836], [5.593, -3.087, 14.745], [4.38, 4.847, 13.821], [12.076, 4.783, 13.895], [4.368, -0.372, 13.811], [8.257, -2.178, 13.901], [8.235, 2.995, 13.857], [8.22, 8.218, 13.905], [3.202, 2.182, 12.9], [10.914, 2.177, 12.944], [10.903, 7.37, 12.913], [7.06, 0.413, 12.898], [7.034, 5.626, 12.908], [7.092, -4.762, 12.899], [9.703, -0.402, 12.013], [9.708, 4.788, 12.03], [2.026, -0.415, 12.005], [5.864, 3.013, 12.006], [13.553, 3.017, 12.024], [5.872, -2.192, 12.016], [3.951, 3.916, 11.963], [11.637, 3.907, 11.994], [3.955, -1.289, 11.954], [7.799, -1.319, 11.992], [7.793, 3.889, 11.978], [7.803, 9.071, 11.997], [6.631, 1.303, 11.036], [6.632, 6.504, 11.037], [6.63, -3.894, 11.036], [2.789, 1.297, 11.036], [10.472, 1.307, 11.051], [10.474, 6.49, 11.041], [4.708, 0.434, 11.011], [4.708, 5.637, 11.022], [12.388, 5.619, 11.043], [8.547, -3.023, 11.036], [8.551, 2.167, 11.032], [8.551, 7.365, 11.036], [7.377, 4.774, 10.085], [7.377, 9.969, 10.085], [7.377, -0.422, 10.085], [3.537, 3.019, 10.085], [11.216, 3.019, 10.085], [3.537, -2.176, 10.085], [6.082, 2.163, 9.182], [6.082, 7.358, 9.182], [6.082, -3.032, 9.182], [2.242, 0.434, 9.183], [9.921, 0.434, 9.183], [9.921, 5.629, 9.183], [4.942, 4.869, 8.243], [12.62, 4.869, 8.243], [4.942, -0.327, 8.243], [8.781, -2.272, 8.242], [8.781, 2.923, 8.242], [8.781, 8.118, 8.242], [6.859, 3.91, 8.284], [6.859, 9.105, 8.284], [6.859, -1.285, 8.284], [3.019, 3.883, 8.284], [10.698, 3.883, 8.284], [3.019, -1.313, 8.284], [3.2, 1.137, 5.502], [10.879, 1.137, 5.502], [10.879, 6.332, 5.502], [7.039, 1.46, 5.5], [7.039, 6.655, 5.5], [7.039, -3.735, 5.5], [7.689, 0.428, 7.279], [7.689, 5.623, 7.279], [7.689, -4.768, 7.279], [3.85, 2.17, 7.279], [11.529, 2.17, 7.279], [11.529, 7.365, 7.279], [10.107, -0.471, 6.526], [10.107, 4.724, 6.526], [2.428, -0.471, 6.526], [6.268, 3.07, 6.526], [6.268, 8.265, 6.526], [6.268, -2.126, 6.526], [9.094, -3.071, 5.757], [9.094, 2.124, 5.757], [9.094, 7.319, 5.757], [5.256, 0.473, 5.756], [5.256, 5.668, 5.756], [12.934, 5.668, 5.756], [18.602, 1.502, 17.655], [13.378, 6.074, 17.677], [12.9, 8.619, 17.508], [15.863, 5.266, 17.633], [15.436, 8.063, 17.581], [15.056, 10.797, 17.833], [18.246, 4.51, 17.74], [17.788, 6.994, 17.691], [17.403, 9.855, 17.543], [16.986, 12.499, 17.661], [20.281, 6.352, 17.604], [19.947, 9.134, 17.638], [19.442, 11.793, 17.56], [19.143, 14.614, 17.752], [22.287, 8.137, 17.661], [21.874, 11.096, 17.767], [13.751, 3.177, 17.534], [24.29, 10.044, 17.496], [16.274, 2.598, 17.563], [11.939, 5.688, 19.822], [14.327, 4.806, 19.75], [13.938, 7.56, 19.736], [16.747, 3.982, 19.736], [16.335, 6.74, 19.78], [15.966, 9.42, 19.752], [19.185, 3.146, 19.742], [18.813, 5.955, 19.804], [18.388, 8.651, 19.735], [17.97, 11.357, 19.725], [21.168, 5.048, 19.737], [20.796, 7.792, 19.712], [20.38, 10.565, 19.775], [19.994, 13.238, 19.742], [15.577, 12.28, 19.857], [22.831, 9.74, 19.74], [22.461, 12.553, 19.781], [17.553, 14.113, 19.742], [17.142, 1.226, 19.729], [18.656, 1.665, 21.911], [13.402, 6.04, 21.911], [12.998, 8.774, 21.911], [15.827, 5.22, 21.911], [15.423, 7.954, 21.911], [15.019, 10.688, 21.911], [18.252, 4.399, 21.911], [17.848, 7.134, 21.911], [17.444, 9.868, 21.911], [17.04, 12.602, 21.911], [20.273, 6.313, 21.911], [19.869, 9.048, 21.911], [19.465, 11.782, 21.911], [19.061, 14.516, 21.911], [22.294, 8.227, 21.911], [21.89, 10.962, 21.911], [13.807, 3.306, 21.911], [24.314, 10.141, 21.911], [16.232, 2.485, 21.911], [11.921, 5.676, 24.039], [14.346, 4.855, 24.039], [13.941, 7.59, 24.039], [16.77, 4.035, 24.039], [16.366, 6.769, 24.039], [15.962, 9.504, 24.039], [19.195, 3.215, 24.039], [18.791, 5.949, 24.039], [18.387, 8.683, 24.039], [17.983, 11.418, 24.039], [21.216, 5.129, 24.039], [20.812, 7.863, 24.039], [20.408, 10.597, 24.039], [20.004, 13.332, 24.039], [15.558, 12.238, 24.039], [22.833, 9.777, 24.039], [22.428, 12.511, 24.039], [17.579, 14.152, 24.039], [17.174, 1.301, 24.039]]}, "structure_relaxed_by_DFT": {"cell_angstrom": [[7.679, -5.195, 0.0], [7.679, 10.39, 0.0], [0.0, 0.0, 29.539]], "elements": ["W", "W", "W", "W", "W", "W", "C", "C", "C", "C", "C", "C", "C", "C", "C", "C", "C", "C", "W", "W", "W", "W", "W", "W", "W", "W", "W", "W", "W", "W", "W", "W", "W", "W", "W", "W", "W", "W", "W", "W", "W", "W", "C", "C", "C", "C", "C", "C", "C", "C", "C", "C", "C", "C", "W", "W", "W", "W", "W", "W", "W", "W", "W", "W", "W", "W", "W", "W", "W", "W", "W", "W", "W", "W", "W", "W", "W", "W", "C", "C", "C", "C", "C", "C", "C", "C", "C", "C", "C", "C", "W", "W", "W", "W", "W", "W", "W", "W", "W", "W", "W", "W", "W", "W", "W", "W", "W", "W", "Ru", "Ru", "Ru", "Ru", "Ru", "Ru", "Ru", "Ru", "Ru", "Ru", "Ru", "Ru", "Ru", "Ru", "Ru", "Ru", "Ru", "Ru", "Ru", "Ru", "Ru", "Ru", "Ru", "Ru", "Ru", "Ru", "Ru", "Ru", "Ru", "Ru", "Ru", "Ru", "Ru", "Ru", "Ru", "Ru", "Ru", "Ru", "Ru", "Ru", "Ru", "Ru", "Ru", "Ru", "Ru", "Ru", "Ru", "Ru", "Ru", "Ru", "Ru", "Ru", "Ru", "Ru", "Ru", "Ru", "Ru", "Ru", "Ru", "Ru", "Ru", "Ru", "Ru", "Ru", "Ru", "Ru", "Ru", "Ru", "Ru", "Ru", "Ru", "Ru", "Ru", "Ru", "Ru", "Ru"], "positions_angstrom": [[2.972, 3.084, 15.527], [10.589, 3.084, 15.52], [2.96, -2.112, 15.522], [6.778, 4.689, 15.553], [14.408, 4.737, 15.458], [6.77, -0.458, 15.534], [8.699, -1.274, 15.823], [8.656, 3.837, 15.763], [8.698, 9.132, 15.898], [4.854, 3.909, 15.574], [12.505, 3.918, 15.856], [4.87, -1.317, 15.576], [3.745, 1.289, 14.809], [11.378, 1.27, 14.933], [11.376, 6.453, 14.861], [7.543, 1.299, 14.785], [7.543, 6.499, 14.807], [7.572, -3.874, 14.762], [1.798, 0.481, 14.909], [9.426, 0.466, 14.754], [9.414, 5.653, 14.68], [5.621, 2.142, 14.733], [5.606, 7.331, 14.851], [5.595, -3.084, 14.699], [4.429, 4.88, 13.786], [12.1, 4.784, 13.863], [4.408, -0.374, 13.797], [8.293, -2.188, 13.855], [8.272, 2.989, 13.83], [8.26, 8.216, 13.89], [3.223, 2.18, 12.883], [10.932, 2.167, 12.917], [10.922, 7.356, 12.897], [7.066, 0.416, 12.88], [7.048, 5.631, 12.892], [7.112, -4.764, 12.867], [9.716, -0.412, 11.992], [9.72, 4.781, 12.012], [2.043, -0.423, 11.992], [5.877, 3.011, 12.001], [13.567, 3.016, 12.004], [5.875, -2.184, 11.989], [3.956, 3.914, 11.951], [11.644, 3.903, 11.969], [3.958, -1.29, 11.945], [7.8, -1.316, 11.966], [7.795, 3.891, 11.959], [7.81, 9.065, 11.975], [6.632, 1.303, 11.028], [6.636, 6.502, 11.028], [6.631, -3.894, 11.026], [2.794, 1.297, 11.029], [10.473, 1.305, 11.038], [10.476, 6.488, 11.032], [4.711, 0.434, 11.002], [4.709, 5.634, 11.008], [12.393, 5.622, 11.034], [8.554, -3.029, 11.031], [8.552, 2.164, 11.025], [8.555, 7.363, 11.029], [7.377, 4.774, 10.085], [7.377, 9.969, 10.085], [7.377, -0.422, 10.085], [3.537, 3.019, 10.085], [11.216, 3.019, 10.085], [3.537, -2.176, 10.085], [6.082, 2.163, 9.182], [6.082, 7.358, 9.182], [6.082, -3.032, 9.182], [2.242, 0.434, 9.183], [9.921, 0.434, 9.183], [9.921, 5.629, 9.183], [4.942, 4.869, 8.243], [12.62, 4.869, 8.243], [4.942, -0.327, 8.243], [8.781, -2.272, 8.242], [8.781, 2.923, 8.242], [8.781, 8.118, 8.242], [6.859, 3.91, 8.284], [6.859, 9.105, 8.284], [6.859, -1.285, 8.284], [3.019, 3.883, 8.284], [10.698, 3.883, 8.284], [3.019, -1.313, 8.284], [3.2, 1.137, 5.502], [10.879, 1.137, 5.502], [10.879, 6.332, 5.502], [7.039, 1.46, 5.5], [7.039, 6.655, 5.5], [7.039, -3.735, 5.5], [7.689, 0.428, 7.279], [7.689, 5.623, 7.279], [7.689, -4.768, 7.279], [3.85, 2.17, 7.279], [11.529, 2.17, 7.279], [11.529, 7.365, 7.279], [10.107, -0.471, 6.526], [10.107, 4.724, 6.526], [2.428, -0.471, 6.526], [6.268, 3.07, 6.526], [6.268, 8.265, 6.526], [6.268, -2.126, 6.526], [9.094, -3.071, 5.757], [9.094, 2.124, 5.757], [9.094, 7.319, 5.757], [5.256, 0.473, 5.756], [5.256, 5.668, 5.756], [12.934, 5.668, 5.756], [18.598, 1.502, 17.58], [13.397, 6.127, 17.614], [12.919, 8.674, 17.507], [15.847, 5.262, 17.605], [15.45, 8.118, 17.557], [15.051, 10.801, 17.785], [18.243, 4.536, 17.684], [17.767, 6.995, 17.636], [17.415, 9.892, 17.5], [17.012, 12.555, 17.647], [20.285, 6.392, 17.562], [19.969, 9.171, 17.601], [19.46, 11.791, 17.498], [19.159, 14.617, 17.705], [22.289, 8.14, 17.605], [21.892, 11.12, 17.7], [13.747, 3.196, 17.492], [24.326, 10.08, 17.477], [16.278, 2.628, 17.562], [11.94, 5.714, 19.759], [14.331, 4.846, 19.721], [13.938, 7.571, 19.705], [16.761, 4.025, 19.715], [16.343, 6.769, 19.743], [15.967, 9.48, 19.728], [19.184, 3.183, 19.707], [18.813, 5.989, 19.742], [18.378, 8.673, 19.708], [17.986, 11.4, 19.684], [21.178, 5.099, 19.704], [20.805, 7.839, 19.662], [20.407, 10.611, 19.724], [19.997, 13.28, 19.714], [15.567, 12.272, 19.814], [22.838, 9.77, 19.703], [22.448, 12.544, 19.744], [17.566, 14.151, 19.727], [17.159, 1.271, 19.692], [18.661, 1.698, 21.83], [13.407, 6.073, 21.83], [13.003, 8.807, 21.83], [15.832, 5.252, 21.83], [15.428, 7.987, 21.83], [15.024, 10.721, 21.83], [18.257, 4.432, 21.83], [17.853, 7.166, 21.83], [17.449, 9.901, 21.83], [17.044, 12.635, 21.83], [20.278, 6.346, 21.83], [19.873, 9.08, 21.83], [19.469, 11.815, 21.83], [19.065, 14.549, 21.83], [22.298, 8.26, 21.83], [21.894, 10.994, 21.83], [13.811, 3.338, 21.83], [24.319, 10.174, 21.83], [16.236, 2.518, 21.83], [11.925, 5.708, 23.958], [14.35, 4.888, 23.958], [13.946, 7.622, 23.958], [16.775, 4.068, 23.958], [16.371, 6.802, 23.958], [15.967, 9.536, 23.958], [19.2, 3.247, 23.958], [18.796, 5.982, 23.958], [18.392, 8.716, 23.958], [17.987, 11.45, 23.958], [21.221, 5.161, 23.958], [20.816, 7.896, 23.958], [20.412, 10.63, 23.958], [20.008, 13.364, 23.958], [15.563, 12.271, 23.958], [22.837, 9.81, 23.958], [22.433, 12.544, 23.958], [17.583, 14.185, 23.958], [17.179, 1.333, 23.958]]}, "notes_on_the_results": {"warnings": ["By PET-MAD's energies of known phases, these two would react, by 0.07 eV an atom. This is their contact before any new phase has grown."]}, "run_times": ["search of a film's placings with PET-MAD (184 atoms): 154 s on 16 vCPUs (AMD EPYC).", "r²SCAN+rVV10 relaxation of a slab, 5 runs (76 to 184 atoms): 45 to 526 s each on 16 vCPUs (AMD EPYC, Intel Xeon)."]}